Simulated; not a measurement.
{"material": "amorphous Si₀.₉Al₀.₁O₁.₉₅ on monolayer WS₂", "family": "amorphous insulators on monolayer channels", "design": {"channel": "WS2", "host": "Si", "guest": "Al", "share": 0.1, "nitrogen": 0}, "what": "one periodic stack of amorphous Si₀.₉Al₀.₁O₁.₉₅ and monolayer WS₂, with two interfaces", "formula": "Al4W12H8O88S24Si39", "method": "A stack is periodic, with one perfect trigonal prismatic sheet of 12 formula units between the two faces of a film of the insulator. The film was melted and quenched alone by the learned potential PET-MAD, with every mass set to 25 u, and four hydrogens on each face, which extra anions balance (two H₂O in an oxide). Restraints kept it within 21 Å, the anions apart, and each hydrogen on an anion near its face. That potential, with D3's dispersion, laid the sheet on the film and set the stack's height. Then r²SCAN+rVV10 relaxed its atoms for up to about eight steps at Γ, and r²SCAN at one other k-point lined up the sheet and the film's middle by the potentials at their atoms. The insulator's edges are medians over 6 cells of the glass alone, which PET-MAD quenched and r²SCAN relaxed. They are from PBE0 with 1/ε∞ of exact exchange, in one snapshot of PET-MAD's zero-point and 300 K vibrations. The sheet is cut from the 2H crystal, as r²SCAN+rVV10 relaxes that. Its edges are the free sheet's in HSE06, each moved as spin–orbit coupling moves r²SCAN's. The code is our DFT code, but for the crystal, the spin–orbit shifts and the glass's ε∞, which are VASP's.", "check_against_measurements": {"summary": "This method failed its check, against 20 barriers for holes by photoemission on MoS₂ and WS₂ of one or more layers. A change of insulator was 1.31 eV off (root mean square), where 0.5 was allowed and predicting no change gives 1.28. The values were 1.0 eV off, and the worst, one each of TiO₂ and ZnO, 2.5 eV. Three changes of channel on silica were 0.95 eV off, against 0.57. Six conduction edges by internal photoemission were from 0.4 eV too low to 1.4 eV too high. These figures are from before hydrogen was tethered to the anions in the melt. The channel's gap, which the barrier for electrons subtracts, is unchecked, as are the density, the permittivity and the bonds.", "properties": {}}, "caveats": ["The barriers rest on the dipoles of the film's faces, which the potential and the assumed amount of hydrogen set, and the standard errors leave that out. The potential feels no long-range field, and nothing keeps a film unpolarised. So a stack's barriers are for the film's middle, between faces whose own can differ by 2 eV. An insulator that is grown on a sheet may meet it quite differently, and its screening of the sheet's gap isn't included.", "A stack has a gap if r²SCAN gives it over 0.3 eV at its one k-point. The others are averaged in, and the mean is unsound if they are the majority.", "By our own rule, a cell is partly crystallised if its cations' strongest Bragg peak is over half a perfect crystal's. Glassy ones have 0.15 to 0.4 of it, and some lie between.", "The hybrid's gaps of these glasses can miss those of real films by about 2 eV either way. Silica's is 9.9 eV against a measured 8.9 (Afanas'ev and Stesmans, 2000).", "The quick quench leaves defects in some films, such as molecules of water, or silicon with under four anions."], "against_photoemission": "This very pair wasn't compared. In the check's SiO₂ on monolayer WS₂, the barrier for holes is 0.97 eV above one group's measured value. In the check's SiO₂ on multilayer WS₂, the insulator's conduction edge over the channel's valence edge is 0.59 eV above one group's measured value, and the barrier for holes is 0.85 eV above one group's measured value. This design may miss by another amount.", "this_stack": {"electron_barrier_ev": 1.197, "hole_barrier_ev": 6.036, "r2scan_gap_at_one_k_point_ev": 2.464}, "mean_of_all_stacks": {"electron_barrier_ev": 2.832, "hole_barrier_ev": 4.398, "percent_with_a_gap": 87.5}, "partly_crystallised": false, "strongest_bragg_peak_of_the_cations": 0.221, "closest_pair_across_without_hydrogen": {"atoms": "S–O", "angstrom": 2.76}, "hydrogens_on_no_anion": 0, "oxygens_with_two_or_more_hydrogens": 0, "silicons_with_under_four_anions": 0, "quench_ps": 13.8, "structure_from_learned_potential": {"lattice_angstrom": [[10.97, 0.0, 0.0], [-5.485, 9.5, 0.0], [0.0, 0.0, 26.52]], "sites_fractional": [["W", 0.1698, 0.664, 0.0584], ["S", 0.8374, 0.3302, 0.0001], ["S", 0.8352, 0.3306, 0.1174], ["W", 0.337, 0.9969, 0.0583], ["S", 0.0026, 0.6634, 0.9994], ["S", 0.0027, 0.6633, 0.1169], ["W", 0.1698, 0.1641, 0.0583], ["S", 0.8378, 0.8302, 0.0002], ["S", 0.8352, 0.8285, 0.1173], ["W", 0.3359, 0.4971, 0.0579], ["S", 0.0019, 0.1633, 0.0], ["S", 0.0026, 0.1633, 0.1174], ["W", 0.5029, 0.83, 0.0583], ["S", 0.1681, 0.4965, 0.9999], ["S", 0.1704, 0.4977, 0.1174], ["W", 0.5017, 0.3294, 0.0571], ["S", 0.1698, 0.9969, 0.9999], ["S", 0.1702, 0.9975, 0.1172], ["W", 0.6688, 0.663, 0.0578], ["S", 0.335, 0.3305, 0.9988], ["S", 0.3371, 0.3312, 0.1166], ["W", 0.8358, 0.9961, 0.0587], ["S", 0.5027, 0.6638, 0.999], ["S", 0.5028, 0.6632, 0.1169], ["W", 0.6696, 0.1633, 0.0583], ["S", 0.3367, 0.83, 0.9993], ["S", 0.3371, 0.8309, 0.1173], ["W", 0.8355, 0.4966, 0.0582], ["S", 0.5037, 0.1628, 0.9988], ["S", 0.5034, 0.1649, 0.1167], ["W", 0.0033, 0.8299, 0.0587], ["S", 0.6699, 0.497, 0.9985], ["S", 0.666, 0.4953, 0.1155], ["W", 0.0029, 0.3306, 0.059], ["S", 0.6702, 0.9967, 0.9996], ["S", 0.6691, 0.9968, 0.1173], ["O", 0.1498, 0.0142, 0.6162], ["Si", 0.5021, 0.0884, 0.6131], ["Si", 0.6984, 0.9541, 0.5179], ["O", 0.3602, 0.3886, 0.8184], ["O", 0.7972, 0.0757, 0.7511], ["O", 0.2936, 0.8451, 0.8356], ["Si", 0.8949, 0.1553, 0.3386], ["O", 0.5781, 0.4943, 0.7523], ["O", 0.7294, 0.7195, 0.3328], ["Si", 0.487, 0.8499, 0.2854], ["Si", 0.08, 0.2974, 0.424], ["O", 0.8927, 0.4665, 0.6259], ["O", 0.3511, 0.7085, 0.7123], ["Si", 0.4628, 0.9225, 0.8331], ["O", 0.8579, 0.319, 0.5336], ["O", 0.4603, 0.0788, 0.4747], ["Si", 0.222, 0.3935, 0.6698], ["Si", 0.7932, 0.2055, 0.5787], ["O", 0.3647, 0.2337, 0.7465], ["O", 0.8887, 0.7982, 0.4652], ["Si", 0.9679, 0.7293, 0.435], ["O", 0.208, 0.0286, 0.8109], ["O", 0.7031, 0.0374, 0.5706], ["Si", 0.1776, 0.226, 0.3399], ["Al", 0.781, 0.2255, 0.7505], ["O", 0.3282, 0.2617, 0.3181], ["Si", 0.8486, 0.6735, 0.335], ["O", 0.1028, 0.5578, 0.5444], ["O", 0.2485, 0.0718, 0.5162], ["O", 0.617, 0.1963, 0.7289], ["Si", 0.2539, 0.5852, 0.7506], ["O", 0.0017, 0.0067, 0.5422], ["O", 0.6428, 0.8452, 0.7011], ["O", 0.3295, 0.6083, 0.8052], ["Si", 0.4906, 0.6063, 0.6103], ["Si", 0.5701, 0.4702, 0.5277], ["O", 0.5551, 0.32, 0.822], ["O", 0.8126, 0.9864, 0.3478], ["Al", 0.4725, 0.8089, 0.6696], ["O", 0.8003, 0.2081, 0.3115], ["O", 0.0763, 0.4139, 0.4617], ["O", 0.0885, 0.8582, 0.8892], ["O", 0.1255, 0.4546, 0.6454], ["O", 0.1026, 0.0655, 0.3636], ["O", 0.5286, 0.9264, 0.7764], ["O", 0.3801, 0.476, 0.6463], ["Si", 0.7579, 0.8036, 0.6717], ["O", 0.6992, 0.8086, 0.5205], ["O", 0.0905, 0.81, 0.5534], ["Si", 0.9594, 0.3814, 0.6567], ["O", 0.5636, 0.2074, 0.3401], ["O", 0.1368, 0.2237, 0.6601], ["O", 0.809, 0.5417, 0.2045], ["O", 0.5096, 0.989, 0.6612], ["O", 0.6918, 0.8242, 0.7996], ["O", 0.8628, 0.6267, 0.3922], ["O", 0.5514, 0.9147, 0.4928], ["O", 0.6862, 0.4731, 0.5687], ["Si", 0.0303, 0.4003, 0.5202], ["O", 0.6728, 0.2918, 0.2508], ["Si", 0.3683, 0.523, 0.8468], ["O", 0.7688, 0.2618, 0.8146], ["O", 0.5629, 0.0184, 0.2747], ["O", 0.9116, 0.3494, 0.7134], ["Si", 0.6705, 0.9223, 0.76], ["O", 0.5352, 0.8585, 0.8696], ["O", 0.5134, 0.0798, 0.8524], ["O", 0.0972, 0.1848, 0.46], ["O", 0.932, 0.2256, 0.3947], ["O", 0.438, 0.1568, 0.6512], ["O", 0.472, 0.3116, 0.5095], ["O", 0.6572, 0.6912, 0.6297], ["Si", 0.1217, 0.7034, 0.5194], ["O", 0.6448, 0.5708, 0.4799], ["Si", 0.1247, 0.9311, 0.3564], ["O", 0.8419, 0.0719, 0.4915], ["O", 0.231, 0.4343, 0.7291], ["O", 0.0015, 0.809, 0.3208], ["Si", 0.1606, 0.8734, 0.8348], ["O", 0.1127, 0.0211, 0.7162], ["Si", 0.4741, 0.0936, 0.7028], ["Si", 0.3787, 0.1687, 0.4762], ["Si", 0.0731, 0.054, 0.6609], ["Si", 0.7221, 0.739, 0.4692], ["O", 0.0425, 0.7649, 0.7962], ["Si", 0.0043, 0.1316, 0.5099], ["Si", 0.7303, 0.4225, 0.6181], ["O", 0.8856, 0.229, 0.6276], ["O", 0.2042, 0.3456, 0.3834], ["O", 0.8407, 0.5322, 0.7558], ["Si", 0.7254, 0.547, 0.7231], ["Si", 0.6324, 0.7879, 0.858], ["O", 0.0095, 0.6433, 0.4739], ["Si", 0.6892, 0.828, 0.3594], ["O", 0.0586, 0.2768, 0.544], ["Si", 0.4262, 0.9431, 0.5067], ["O", 0.6605, 0.2353, 0.6016], ["O", 0.5235, 0.7805, 0.2373], ["O", 0.7647, 0.8551, 0.8959], ["O", 0.2727, 0.4807, 0.8961], ["O", 0.4286, 0.9913, 0.5666], ["O", 0.3335, 0.9918, 0.7329], ["O", 0.5324, 0.6206, 0.8639], ["Si", 0.4651, 0.3606, 0.7853], ["Al", 0.3957, 0.1696, 0.355], ["O", 0.8995, 0.9477, 0.6557], ["O", 0.2825, 0.9903, 0.3375], ["Al", 0.8848, 0.3683, 0.8687], ["Si", 0.99, 0.5995, 0.7873], ["Si", 0.2457, 0.0685, 0.7526], ["Si", 0.6298, 0.2432, 0.848], ["O", 0.1087, 0.5878, 0.755], ["O", 0.6692, 0.7862, 0.4199], ["O", 0.4541, 0.7315, 0.6116], ["O", 0.2815, 0.7989, 0.4996], ["O", 0.8002, 0.5366, 0.301], ["O", 0.4836, 0.5324, 0.5572], ["O", 0.9961, 0.3154, 0.8925], ["O", 0.5639, 0.4623, 0.2462], ["Si", 0.7069, 0.4536, 0.2517], ["Si", 0.6452, 0.1787, 0.2959], ["O", 0.3202, 0.7882, 0.2909], ["Si", 0.127, 0.9741, 0.5562], ["O", 0.1087, 0.857, 0.4115], ["O", 0.7956, 0.714, 0.7102], ["O", 0.9735, 0.5298, 0.8413], ["O", 0.7202, 0.3185, 0.8974], ["O", 0.0432, 0.2122, 0.3075], ["O", 0.6788, 0.4531, 0.6704], ["O", 0.546, 0.8117, 0.3368], ["O", 0.3624, 0.197, 0.4189], ["H", 0.2984, 0.8558, 0.3067], ["H", 0.5297, 0.6974, 0.2438], ["H", 0.9077, 0.5829, 0.2116], ["H", 0.484, 0.3985, 0.2669], ["H", 0.1695, 0.4182, 0.8941], ["H", 0.843, 0.8403, 0.8898], ["H", 0.9649, 0.2351, 0.9142], ["H", 0.1418, 0.9159, 0.9175]]}, "structure_after_r2scan": {"lattice_angstrom": [[10.97, 0.0, 0.0], [-5.485, 9.5, 0.0], [0.0, 0.0, 26.52]], "sites_fractional": [["W", 0.1734, 0.6476, 0.0591], ["S", 0.8407, 0.3141, 0.0007], ["S", 0.8385, 0.3145, 0.1187], ["W", 0.3405, 0.9805, 0.0588], ["S", 0.0063, 0.647, 0.9998], ["S", 0.0067, 0.6469, 0.1178], ["W", 0.1729, 0.148, 0.0588], ["S", 0.8409, 0.8139, 0.0004], ["S", 0.8386, 0.8125, 0.1183], ["W", 0.3395, 0.4808, 0.0586], ["S", 0.0051, 0.1476, 0.0002], ["S", 0.0063, 0.1467, 0.1185], ["W", 0.5064, 0.8141, 0.0589], ["S", 0.1713, 0.4801, 0.0006], ["S", 0.174, 0.4814, 0.1185], ["W", 0.5048, 0.313, 0.0576], ["S", 0.1733, 0.9807, 0.0003], ["S", 0.1738, 0.9813, 0.118], ["W", 0.6721, 0.6467, 0.0585], ["S", 0.338, 0.3141, 0.9989], ["S", 0.34, 0.3141, 0.1176], ["W", 0.8392, 0.9802, 0.0592], ["S", 0.5058, 0.6476, 0.9993], ["S", 0.5063, 0.6471, 0.1179], ["W", 0.6729, 0.1473, 0.0591], ["S", 0.3396, 0.8135, 0.9995], ["S", 0.3403, 0.8144, 0.1183], ["W", 0.8388, 0.4805, 0.0589], ["S", 0.5065, 0.146, 0.9991], ["S", 0.506, 0.148, 0.1178], ["W", 0.0064, 0.8135, 0.0593], ["S", 0.6729, 0.4808, 0.9989], ["S", 0.6687, 0.4779, 0.1164], ["W", 0.006, 0.3141, 0.0599], ["S", 0.6733, 0.981, 0.9999], ["S", 0.6725, 0.9805, 0.1183], ["O", 0.1506, 0.0191, 0.616], ["Si", 0.501, 0.0925, 0.6126], ["Si", 0.6966, 0.9574, 0.5181], ["O", 0.3618, 0.395, 0.8177], ["O", 0.7965, 0.0797, 0.7492], ["O", 0.2936, 0.8492, 0.8337], ["Si", 0.8906, 0.158, 0.3391], ["O", 0.5782, 0.4999, 0.7513], ["O", 0.7252, 0.723, 0.3333], ["Si", 0.485, 0.8538, 0.2862], ["Si", 0.0784, 0.3005, 0.4239], ["O", 0.8927, 0.4707, 0.6253], ["O", 0.3498, 0.7129, 0.7105], ["Si", 0.4628, 0.9279, 0.8316], ["O", 0.8552, 0.3228, 0.5332], ["O", 0.459, 0.0824, 0.4736], ["Si", 0.222, 0.3988, 0.6692], ["Si", 0.7922, 0.2096, 0.5784], ["O", 0.3659, 0.2387, 0.7465], ["O", 0.8876, 0.8029, 0.4672], ["Si", 0.9651, 0.7344, 0.4356], ["O", 0.2076, 0.0323, 0.8107], ["O", 0.7024, 0.0412, 0.5708], ["Si", 0.1732, 0.2281, 0.3397], ["Al", 0.7816, 0.2301, 0.7501], ["O", 0.3227, 0.2625, 0.3177], ["Si", 0.8438, 0.6765, 0.3358], ["O", 0.1007, 0.5612, 0.5442], ["O", 0.2477, 0.0746, 0.5159], ["O", 0.6183, 0.2019, 0.7276], ["Si", 0.2549, 0.5912, 0.7498], ["O", 0.0015, 0.0117, 0.5426], ["O", 0.6425, 0.8488, 0.7001], ["O", 0.334, 0.6154, 0.8035], ["Si", 0.4912, 0.6113, 0.6096], ["Si", 0.5694, 0.4732, 0.5273], ["O", 0.5589, 0.3278, 0.8211], ["O", 0.8078, 0.9895, 0.3482], ["Al", 0.4733, 0.8132, 0.6686], ["O", 0.7973, 0.214, 0.3133], ["O", 0.0749, 0.4173, 0.4617], ["O", 0.0876, 0.8585, 0.8886], ["O", 0.1249, 0.4584, 0.6443], ["O", 0.0987, 0.0688, 0.3645], ["O", 0.5278, 0.9315, 0.7745], ["O", 0.3807, 0.4822, 0.646], ["Si", 0.7583, 0.8083, 0.671], ["O", 0.6964, 0.8115, 0.5212], ["O", 0.0898, 0.814, 0.5538], ["Si", 0.9592, 0.3856, 0.6564], ["O", 0.5608, 0.2123, 0.3414], ["O", 0.1377, 0.229, 0.6593], ["O", 0.8141, 0.5499, 0.2066], ["O", 0.5093, 0.9932, 0.6604], ["O", 0.6915, 0.8292, 0.7987], ["O", 0.8577, 0.6323, 0.3935], ["O", 0.5494, 0.9184, 0.4935], ["O", 0.686, 0.4768, 0.5682], ["Si", 0.0274, 0.4038, 0.5199], ["O", 0.6707, 0.2964, 0.2518], ["Si", 0.3705, 0.53, 0.846], ["O", 0.77, 0.2661, 0.8139], ["O", 0.5599, 0.0227, 0.2771], ["O", 0.9131, 0.3543, 0.7131], ["Si", 0.67, 0.9268, 0.7592], ["O", 0.5366, 0.8652, 0.8677], ["O", 0.5127, 0.0858, 0.8497], ["O", 0.0971, 0.1898, 0.4605], ["O", 0.9294, 0.2264, 0.3956], ["O", 0.4374, 0.1611, 0.6507], ["O", 0.4708, 0.314, 0.5098], ["O", 0.6582, 0.6965, 0.6287], ["Si", 0.1196, 0.7069, 0.5193], ["O", 0.6436, 0.5743, 0.4797], ["Si", 0.1214, 0.9346, 0.3569], ["O", 0.8399, 0.0742, 0.4914], ["O", 0.2301, 0.4393, 0.7283], ["O", 0.9974, 0.8119, 0.3221], ["Si", 0.1601, 0.8768, 0.8346], ["O", 0.1142, 0.0273, 0.7159], ["Si", 0.4743, 0.0983, 0.7025], ["Si", 0.3774, 0.1724, 0.4757], ["Si", 0.0741, 0.0594, 0.6607], ["Si", 0.7205, 0.7429, 0.4697], ["O", 0.0424, 0.7689, 0.7955], ["Si", 0.0024, 0.1353, 0.51], ["Si", 0.7305, 0.4272, 0.6177], ["O", 0.8832, 0.2327, 0.6276], ["O", 0.2014, 0.3488, 0.383], ["O", 0.8414, 0.5368, 0.7551], ["Si", 0.7262, 0.552, 0.7228], ["Si", 0.6343, 0.7946, 0.8576], ["O", 0.0066, 0.6474, 0.4743], ["Si", 0.6847, 0.8312, 0.3598], ["O", 0.0545, 0.28, 0.5442], ["Si", 0.4238, 0.9472, 0.5061], ["O", 0.6593, 0.2396, 0.6013], ["O", 0.5279, 0.7896, 0.2388], ["O", 0.7663, 0.8662, 0.8949], ["O", 0.2729, 0.4895, 0.8943], ["O", 0.4264, 0.9968, 0.566], ["O", 0.3333, 0.9966, 0.7323], ["O", 0.5348, 0.6271, 0.8627], ["Si", 0.4667, 0.3666, 0.785], ["Al", 0.3921, 0.1732, 0.3547], ["O", 0.9004, 0.9527, 0.6554], ["O", 0.2789, 0.9934, 0.3381], ["Al", 0.8861, 0.3711, 0.8692], ["Si", 0.9905, 0.6036, 0.7871], ["Si", 0.2464, 0.0737, 0.7528], ["Si", 0.6314, 0.2488, 0.8473], ["O", 0.1093, 0.5929, 0.7543], ["O", 0.6689, 0.7919, 0.4207], ["O", 0.455, 0.7368, 0.6104], ["O", 0.2793, 0.8024, 0.4993], ["O", 0.7964, 0.538, 0.3031], ["O", 0.4827, 0.5346, 0.557], ["O", 0.9982, 0.316, 0.8901], ["O", 0.5676, 0.4714, 0.2458], ["Si", 0.7083, 0.4594, 0.252], ["Si", 0.6423, 0.1839, 0.2969], ["O", 0.3173, 0.7896, 0.2905], ["Si", 0.1265, 0.9783, 0.5561], ["O", 0.106, 0.8618, 0.4124], ["O", 0.7963, 0.7187, 0.7092], ["O", 0.9733, 0.5318, 0.8405], ["O", 0.7213, 0.3227, 0.8967], ["O", 0.0383, 0.2139, 0.3078], ["O", 0.6796, 0.4582, 0.6699], ["O", 0.5404, 0.8146, 0.3386], ["O", 0.3593, 0.2017, 0.4188], ["H", 0.2933, 0.8561, 0.3054], ["H", 0.5276, 0.7022, 0.2422], ["H", 0.9128, 0.5878, 0.213], ["H", 0.4838, 0.4043, 0.2638], ["H", 0.17, 0.4245, 0.8929], ["H", 0.8315, 0.8321, 0.8988], ["H", 0.971, 0.238, 0.9126], ["H", 0.1362, 0.909, 0.9188]]}, "definitions": "The barrier for holes is the channel's valence edge less the insulator's, and that for electrons is the insulator's conduction edge less the channel's. By our own rule, the glass's valence edge passes over one filled level for every 20 anions, which in oxides usually puts it 0.2 to 0.7 eV under the highest, and with nitrogen can put it further. Its conduction edge passes over up to as many empty levels that are spread over fewer than ten atoms.", "run_times": ["r²SCAN and HSE06 on the channel in our DFT code, 2 runs (3 to 12 atoms): 22 to 28 s each on 16 vCPUs (AMD EPYC, Intel Xeon).", "melt, quench and vibrations of the glass with PET-MAD, 6 runs (118 atoms): 2,426 to 2,746 s each on 4 vCPUs (AMD EPYC).", "r²SCAN relaxation of the glass in our DFT code, 6 runs (118 atoms): 82 to 181 s each on 16 vCPUs (AMD EPYC, Intel Xeon).", "levels of the glass in our DFT code, once with HSE06 and twice with dielectric-dependent PBE0, 6 runs (118 atoms): 219 to 574 s each on 16 vCPUs (AMD EPYC, Intel Xeon).", "melt and quench of the film with PET-MAD, 16 runs (139 atoms): 1,039 to 2,662 s each on 4 vCPUs (AMD EPYC, Intel Xeon).", "relaxation of the sheet on the film with PET-MAD and D3, 16 runs (175 atoms): 372 to 1,192 s each on 4 vCPUs (AMD EPYC).", "r²SCAN+rVV10 relaxation of the stack in our DFT code, 16 runs (175 atoms): 63 to 124 s each on 16 vCPUs (AMD EPYC, Intel Xeon)."]}